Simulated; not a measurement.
{"formula": "Cr2SnGeO8", "space_group": "C2/m", "property": "relaxed structure and formation energy", "method": {"name": "r²SCAN+U (U = 1 eV on Cr)", "program": "dft", "known_error": "On oxides and halides with a U in our tests, it missed measured formation enthalpies by 0.03 eV per atom and volumes by 1% on average. Its competing phases and elements may have used any of our builds. Put on one zero, their energies agreed within 0.13 meV per atom in nine of ten, but about one magnetic run in fifty ended in another state."}, "notes": ["A learned potential took the relaxation's first steps, and DFT finished it. No distortion of lower symmetry was looked for, except any that an order of spins or orbitals brings, so the crystal may be unstable against one.", "The values with spin–orbit coupling rest on a further run, with no atom moved and the spins started along c. All the others leave it out.", "The hull is built from a list of measured and predicted phases of these elements, in the same method. Most of those were relaxed by a learned potential and then loosely by DFT, which in a few left the potential's cell as it was.", "The energies of the metals with a U, and of O₂, F₂ and Cl₂, each have a shift that is fitted to measured formation enthalpies.", "A label such as O1 counts that element's sites, in the structure's order.", "Our list of phases has no other structure of this formula, so none was compared.", "r²SCAN+U can choose the wrong magnetic order, or give one to a crystal that really has none.", "With a U, an order of the d orbitals can distort a crystal far more than it really does."], "caution": "Some of these results are doubtful; see the notes after them.", "values": {"formation_energy_eV_per_atom": -1.945, "energy_above_hull_meV_per_atom": 65, "band_gap_eV": 0.18, "gap_is_direct": true, "least_direct_gap_eV": 0.18, "density_g_per_cm3": 5.77, "volume_Å3_per_atom": 10.15, "magnetic_order": "ferromagnetic", "kind_of_order_is_decided_in_this_method": true, "net_moment_μB_per_formula_unit": 4.0, "formation_energy_with_spin_orbit_eV_per_atom": -1.942, "band_gap_with_spin_orbit_eV": 0.18, "dimensions_of_bonding": 3, "is_polar": false, "nearest_neighbours_Å": {"Cr–O": 1.86, "Ge–O": 1.87, "Sn–O": 2.03}, "neighbours": {"Cr": "6 O at 1.86 to 1.97 Å [CrO₆ octahedron, angles 75 to 102°]", "Sn": "6 O (4 at 2.03 and 2 at 2.04 Å) [SnO₆ octahedron, angles 77 to 103°]", "Ge": "6 O (4 at 1.87 and 2 at 1.96 Å) [GeO₆ octahedron, angles 85 to 95°]", "O1": "2 Cr at 1.86 and 1.97 Å and 1 Ge at 1.96 Å", "O2": "2 Cr at 1.89 and 1.97 Å and 1 Sn at 2.04 Å", "O3": "1 Ge at 1.87 Å, 1 Cr at 1.92 Å and 1 Sn at 2.03 Å"}, "shortest_distances_of_other_pairs_Å": {"Cr–Cr": 2.9, "Sn–Ge": 2.98, "Cr–Ge": 3.48, "Cr–Sn": 3.53}, "lowest_mixture_of_other_formulas": [{"formula": "CrO2", "space_group": "P4_2/mnm", "share_of_atoms": 0.5, "formation_energy_eV_per_atom": -2.077, "structure_is_from": "the Materials Project"}, {"formula": "GeO2", "space_group": "P4_2/mnm", "share_of_atoms": 0.25, "formation_energy_eV_per_atom": -1.917, "structure_is_from": "the Materials Project"}, {"formula": "SnO2", "space_group": "P4_2/mnm", "share_of_atoms": 0.25, "formation_energy_eV_per_atom": -1.968, "structure_is_from": "the Materials Project"}], "energy_above_that_mixture_meV_per_atom": 65}, "structure": {"cell": {"a": 6.426, "b": 6.365, "c": 5.957, "beta": 91.42}, "sites": [["Cr", "4i", 0.4983, 0, 0.7432], ["Sn", "2a", 0, 0, 0], ["Ge", "2c", 0, 0, 0.5], ["O", "4i", 0.3057, 0, 0.5053], ["O", "4i", 0.3175, 0, 0.0054], ["O", "8j", 0.0008, 0.1981, 0.7323]], "relaxed_in": "r²SCAN+U (U = 1 eV on Cr)", "before_relaxation": {"source": "a calculated one from the Alexandria database", "space_group": "Cmmm", "cell": {"a": 6.409, "b": 6.482, "c": 6.099}, "sites": [["Cr", "4k", 0, 0, 0.2574], ["Sn", "2b", 0.5, 0, 0], ["Ge", "2c", 0.5, 0, 0.5], ["O", "4i", 0, 0.1843, 0], ["O", "4j", 0, 0.1983, 0.5], ["O", "8o", 0.2998, 0, 0.2669]]}}, "notes_on_the_results": {"notes": ["The crystal's relaxation began in space group Cmmm with 12 atoms in the primitive cell, and didn't keep that symmetry.", "Through its 6 O, Cr shares edges with 2 Cr, and corners with 4 Sn and 4 Ge. Through its 6 O, Sn shares edges with 2 Ge, and corners with 8 Cr. Through its 6 O, Ge shares edges with 2 Sn, and corners with 8 Cr.", "The formation energy is relative to Cr's fitted energy, grey Sn, diamond Ge and O₂'s fitted energy.", "The gap depends on the magnetic order: on the k-points of the final runs in r²SCAN+U, an order with opposed spins at +4.6 meV per Cr has a gap about 0.3 eV wider than the given order's.", "Occupations of the d shells' natural orbitals, out of 1 for each spin, with U = 1 eV on Cr: Cr, majority 0.98, 0.95, 0.47, 0.41, 0.36 and minority 0.32, 0.29, 0.18, 0.13, 0.10.", "The electrons with a U may settle in several states, and this is the lowest that a search found in this cell. The orbitals with a U have less symmetry than the starting structure, and the atoms were free to follow.", "The band gap is direct, at a point near k = (0.51, 0, 0.43). Both edges of the gap belong to the majority spin. Here k is in the reciprocal axes of the conventional cell.", "Spin–orbit coupling changes the gap by at most a third, and on average narrows the direct gaps by under a third of the least one, so the bands are taken not to be inverted by it.", "In our tests on oxides of tetravalent or pentavalent Cr, so narrow a gap in r²SCAN with a U was typically a quarter of HSE06's. So it may be several times too narrow, though the only one that we could set against measurement was too wide."]}, "run_times": {"relaxation_and_ground_state": ["The learned potential PET-OMat, first guess at the structure, which DFT may not use (12 atoms): 10 s on 4 vCPUs (AMD EPYC).", "r²SCAN+U single point, 22 runs (12 atoms): from 8 s (45 k-points, spin-polarised, light settings) to 26 s (75 k-points, spin-polarised) on 4 vCPUs (AMD EPYC), summing to 5.7 min.", "r²SCAN+U single point, 23 runs (spin-polarised): from 8 s (24 atoms, 96 k-points, light settings) to 87 s (48 atoms, 96 k-points) on 16 vCPUs (AMD EPYC), summing to 6.5 min.", "r²SCAN+U search for the lowest filling of the orbitals, 3 runs (12 atoms, spin-polarised, light settings): from 9 s (30 k-points) to 1.9 min (32 k-points) on 4 vCPUs (AMD EPYC), summing to 2.7 min.", "r²SCAN+U relaxation, 11 runs (spin-polarised): from 16 s (12 atoms, 150 k-points, 4 steps) to 2.7 min (48 atoms, 96 k-points, 6 steps) on 16 vCPUs (AMD EPYC), summing to 7.2 min.", "r²SCAN+U single point with band energies, 2 runs (12 atoms, 384 k-points, spin-polarised): 14 s (bands at 12 k-points) and 22 s (bands at 290 k-points) on 16 vCPUs (AMD EPYC).", "r²SCAN+U single point with band energies (12 atoms, 96 k-points, bands at 19 k-points, spin-polarised): 20 s on 4 vCPUs (AMD EPYC).", "r²SCAN+U+SOC single point with band energies, 2 runs (12 atoms, 96 k-points): 16 s (bands at 19 k-points) and 17 s (with a search for the band edges over many further k-points) on 16 vCPUs (AMD EPYC).", "Together these used 4.6 vCPU-hours."]}}